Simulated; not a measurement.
{"formula": "MgMn2S4", "space_group": "P2/m", "property": "electric field gradients and quadrupole couplings", "method": {"name": "r²SCAN", "program": "dft", "known_error": "In our tests on 74 crystals, none a known magnet or with a U, 83 quadrupole couplings lay typically 10% from the measured ones, but small ones can be far off, and in four salts with nearly degenerate d orbitals Fe's Mössbauer splittings were mostly 1.6 to 3 times too large."}, "notes": ["The gradients are for atoms at rest. Vzz is the tensor's principal value of largest size. A coupling is the size of eQVzz/h, for the isotope's tabulated quadrupole moment Q (Stone, IAEA, INDC(NDS)-0833, 2021). A site's number counts its element's sites in the structure's order.", "The gradients are those of the magnetic state, whose order, uneven filling of the orbitals or slight distortion can give a site a gradient or an asymmetry that the structure's symmetry forbids. Where it makes a site's atoms differ, the largest is given. An NQR line leaves out the hyperfine field of that order, which would split it.", "The remaining notes are on the crystal's structure and ground state.", "r²SCAN can choose the wrong magnetic order, or give one to a crystal that really has none."], "caution": "The crystal's structure or ground state is in some doubt; see the notes after the results.", "values": {"sites": {"Mg": {"Vzz_1e21_V_per_m2": -1.59, "asymmetry": 0.27, "isotope": "25Mg", "quadrupole_coupling_size_MHz": 7.65, "highest_NQR_line_MHz": 2.26}, "Mn1": {"Vzz_1e21_V_per_m2": 1.86, "asymmetry": 0.12, "Vzz_axis": "at 89° to its shortest bond (to S)", "isotope": "55Mn", "quadrupole_coupling_size_MHz": 14.9, "highest_NQR_line_MHz": 4.45}, "Mn2": {"Vzz_1e21_V_per_m2": 5.73, "asymmetry": 0.03, "Vzz_axis": "at 90° to its shortest bond (to S)", "isotope": "55Mn", "quadrupole_coupling_size_MHz": 45.7, "highest_NQR_line_MHz": 13.7}, "S1": {"Vzz_1e21_V_per_m2": -6.29, "asymmetry": 0.62, "isotope": "33S", "quadrupole_coupling_size_MHz": 10.6, "highest_NQR_line_MHz": 5.6}, "S2": {"Vzz_1e21_V_per_m2": -7.57, "asymmetry": 0.41, "isotope": "33S", "quadrupole_coupling_size_MHz": 12.7, "highest_NQR_line_MHz": 6.53}}}, "structure": {"cell": {"a": 6.032, "b": 3.404, "c": 6.355, "beta": 91.74}, "sites": [["Mg", "1a", 0, 0, 0], ["Mn", "1d", 0.5, 0, 0], ["Mn", "1f", 0, 0.5, 0.5], ["S", "2m", 0.205, 0, 0.6659], ["S", "2n", 0.2886, 0.5, 0.1598]], "relaxed_in": "r²SCAN", "starting_structure": "a calculated one from the Materials Project"}, "ground_state": {"method": "r²SCAN", "program": "dft", "energy_above_hull_meV_per_atom": 77, "magnetic_order": "antiferromagnetic"}, "notes_on_the_results": {"notes": ["By Löwdin's projections, Mn1's d orbitals hold 5.36 electrons, and dxy + dx²−y² − (dxz + dyz)/2 − dz² is −0.14, with z along the axis of Vzz; Mn2's d orbitals hold 5.35 electrons, and dxy + dx²−y² − (dxz + dyz)/2 − dz² is −0.09, with z along the axis of Vzz. These counts move charge from anions to cations, so they compare only between sites with like neighbours, and to about 0.03 electron. A positive imbalance makes Vzz more positive, but uneven p orbitals, which aren't counted, often outweigh it.", "The remaining notes are on the crystal's structure and ground state.", "Another structure of this formula, one from the Materials Project in space group Imma, lies 35 meV per atom below the crystal.", "In its magnetic order, a distortion shifts atoms by up to 0.01 Å, which is averaged out in the structure that is given.", "Without a U, the gap in r²SCAN of a compound with moments on an open d shell can be several times too narrow."]}, "run_times": {"this_property": ["r²SCAN single point with electric field gradients (14 atoms, 162 k-points, spin-polarised): 19 s on 16 vCPUs (AMD EPYC).", "r²SCAN single point (14 atoms, 162 k-points, spin-polarised): 27 s on 16 vCPUs (AMD EPYC).", "Together these used 12 vCPU-minutes."]}}